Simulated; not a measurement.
{"formula": "ZnIn2S4", "space_group": "Fd-3m", "property": "surface energy and band edges", "of": {"face": "(1 1 1)", "termination": "half a plane of In, with 4 S at 1.50 Å beneath it as cut"}, "method": {"name": "r²SCAN on a slab", "program": "dft"}, "notes": ["The cut leaves half of one plane on each side, and a face that ends in a whole plane can have very different values.", "The cut breaks 18.4 In–S (2.62 Å) bonds per nm², for the two new faces together.", "The slab is bare and stoichiometric. A learned potential (PET-OMat) chose its cut and starting positions, from which r²SCAN relaxed it, with its middle held.", "The remaining notes are on the crystal's structure and ground state.", "The gap in r²SCAN is typically 20 to 30% too narrow, by our tests."], "caution": "Some of these results are doubtful; see the notes after them.", "values": {"surface_energy_J_per_m2": null, "ionisation_energy_eV": null, "electron_affinity_eV": null}, "structure": {"origin_choice": 2, "cell": {"a": 10.641}, "sites": [["Zn", "8a", 0.125, 0.125, 0.125], ["In", "16d", 0.5, 0.5, 0.5], ["S", "32e", 0.254, 0.254, 0.254]], "relaxed_in": "r²SCAN", "starting_structure": "a calculated one from the Materials Project", "slab": {"atoms": 84, "thickness_A": 18.4, "surface_cell": {"a": 7.52, "b": 13.03, "gamma": 90.0}}}, "ground_state": {"method": "r²SCAN", "program": "dft", "energy_above_hull_meV_per_atom": 0, "magnetic_order": "none"}, "notes_on_the_results": {"notes": ["More than 3.5 Å below the face, neighbouring atoms move 0.5 Å against each other as the slab relaxes, so it may no longer be a piece of this crystal. So its figures are unreliable, and none is given as a value."], "on_the_method": {"known_error": "None applies, since it gives no value."}}, "run_times": {"this_property": ["The learned potential PET-OMat, first guess at the structure, which DFT may not use (14 atoms): 8 s on 4 vCPUs (Intel Xeon).", "The learned potential PET-OMat, screening and relaxations of candidate slabs, 3 runs (at most 128 atoms): from 73 s (1 face) to 7.2 min (8 faces) on 16 vCPUs (AMD EPYC), summing to 11 min.", "r²SCAN relaxation in a fixed cell, 6 runs (cell with vacuum): from 42 s (56 atoms, 6 k-points, 5 steps) to 2.5 min (112 atoms, 6 k-points, 6 steps) on 16 vCPUs (AMD EPYC), summing to 9.4 min.", "r²SCAN single point, 10 runs: from 23 s (70 atoms, 3 k-points, cell with vacuum) to 4.6 min (84 atoms, 32 k-points, cell with vacuum) on 16 vCPUs (AMD EPYC), summing to 15 min.", "r²SCAN single point, 4 runs: from 17 s (14 atoms, 128 k-points) to 46 s (56 atoms, 2 k-points, cell with vacuum) on 4 vCPUs (AMD EPYC), summing to 1.9 min.", "r²SCAN single point with band energies, 3 runs (cell with vacuum): from 2.5 min (84 atoms, 6 k-points, bands at 14 k-points) to 4.8 min (112 atoms, 8 k-points, bands at 10 k-points) on 16 vCPUs (AMD EPYC), summing to 9.9 min.", "r²SCAN single point with band energies (14 atoms, 3×3×3 k-mesh, bands at 1 k-point): 7 s on 4 vCPUs (AMD EPYC).", "HSE06 single point with band energies (14 atoms, 3×3×3 k-mesh, bands at 1 k-point): 16 s on 16 vCPUs (AMD EPYC).", "HSE06 single point, 2 runs (cell with vacuum): 11 min (56 atoms, 2 k-points) and 49 min (70 atoms, 3 k-points) on 16 vCPUs (AMD EPYC).", "Together these used 28 vCPU-hours.", "These runs were for 3 cuts of its faces together."]}}